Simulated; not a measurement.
{"formula": "Cs3Pb2CdCl9", "space_group": "P-3m1", "property": "relaxed structure and formation energy", "method": {"name": "r²SCAN+rVV10", "program": "dft"}, "notes": ["A learned potential took the relaxation's first steps, and DFT finished it. No distortion of lower symmetry was looked for, except any that an order of spins or orbitals brings, so the crystal may be unstable against one.", "The values with spin–orbit coupling rest on a further run, with no atom moved. All the others leave it out. In our tests on four compounds of Pb, formation energies lay 0.12 eV per atom below measured enthalpies on average without the coupling, and 0.03 below with it.", "The hull is built from a list of measured and predicted phases of these elements, in the same method. Most of those were relaxed by a learned potential and then loosely by DFT, which in a few left the potential's cell as it was.", "Without spin–orbit coupling, which lowers free atoms of Tl, Pb, Bi and Po, the cohesive energy is too high.", "A label such as Cs1 counts that element's sites, in the structure's order.", "The formation energy is relative to bcc Cs, fcc Pb, hcp Cd and Cl₂ molecules.", "Our list of phases has no other structure of this formula, so none was compared.", "Without spin–orbit coupling, the gap in r²SCAN+rVV10 of a halide of Tl or Pb is typically about 10% too narrow.", "With spin–orbit coupling a gap in r²SCAN+rVV10 is usually too narrow, so it needn't be nearer the real one than the gap without."], "structure": {"cell": {"a": 7.755, "c": 9.497}, "sites": [["Cs", "1a", 0, 0, 0], ["Cs", "2d", "1/3", "2/3", 0.3371], ["Pb", "2d", "1/3", "2/3", 0.8227], ["Cd", "1b", 0, 0, 0.5], ["Cl", "3e", 0.5, 0, 0], ["Cl", "6i", 0.1582, 0.8418, 0.6581]], "relaxed_in": "r²SCAN+rVV10", "before_relaxation": {"source": "a calculated one from the Alexandria database", "space_group": "P-3m1", "cell": {"a": 7.896, "c": 9.691}, "sites": [["Cs", "1a", 0, 0, 0], ["Cs", "2d", "1/3", "2/3", 0.3395], ["Pb", "2d", "1/3", "2/3", 0.8241], ["Cd", "1b", 0, 0, 0.5], ["Cl", "3e", 0.5, 0, 0], ["Cl", "6i", 0.1592, 0.8408, 0.6577]]}}, "values": {"formation_energy_eV_per_atom": -1.831, "energy_above_hull_meV_per_atom": 17, "cohesive_energy_eV_per_atom": 3.28, "band_gap_eV": 3.13, "gap_is_direct": false, "least_direct_gap_eV": 3.36, "density_g_per_cm3": 4.18, "volume_Å3_per_atom": 32.98, "magnetic_order": "none", "formation_energy_with_spin_orbit_eV_per_atom": -1.79, "band_gap_with_spin_orbit_eV": 2.61, "least_direct_gap_with_spin_orbit_eV": 2.84, "dimensions_of_bonding": 3, "is_polar": false, "nearest_neighbours_Å": {"Cd–Cl": 2.6, "Pb–Cl": 2.8, "Cs–Cl": 3.85}, "neighbours": {"Cs1": "12 Cl at 3.88 Å [CsCl₁₂ cuboctahedron]", "Cs2": "12 Cl (3 at 3.85, 6 at 3.88 and 3 at 3.91 Å) [CsCl₁₂ cuboctahedron]", "Pb": "6 Cl (3 at 2.80 and 3 at 2.82 Å) [PbCl₆ octahedron]", "Cd": "6 Cl at 2.60 Å [CdCl₆ octahedron]", "Cl1": "2 Pb at 2.80 Å (180° apart) and 4 Cs (2 at 3.88 and 2 at 3.91 Å)", "Cl2": "1 Cd at 2.60 Å, 1 Pb at 2.82 Å (Cd–Cl–Pb 178°) and 4 Cs (1 at 3.85 and 3 at 3.88 Å)"}, "lowest_mixture_of_other_formulas": [{"formula": "CsPb2Cl5", "space_group": "I4/mcm", "share_of_atoms": 0.533, "formation_energy_eV_per_atom": -1.71, "structure_is_from": "the Materials Project"}, {"formula": "Cs2CdCl4", "space_group": "I4/mmm", "share_of_atoms": 0.467, "formation_energy_eV_per_atom": -2.007}], "energy_above_that_mixture_meV_per_atom": 17}, "notes_on_the_results": {"notes": ["Through its 6 Cl, Pb shares corners with 3 Pb (Pb–Cl–Pb 180°) and 3 Cd. Through its 6 Cl, Cd shares corners with 6 Pb. That count leaves out Cs.", "No moments survive from a start with parallel spins.", "The band gap is indirect, from a point near k = (0.3, 0, 0.1) to Γ. At their nearest, the two edges' k-points lie 0.29 Å⁻¹ apart. The least direct gap lies at Γ. Here k is in the reciprocal axes of the conventional cell."], "on_the_method": {"known_error": "On compounds with a large volume per atom in our tests, it missed measured formation enthalpies by 0.06 eV per atom and volumes by 1.7% on average. Its competing phases and elements may have used any of our builds. Put on one zero, their energies agreed within 0.13 meV per atom in nine of ten, but about one magnetic run in fifty ended in another state."}}, "run_times": {"relaxation_and_ground_state": ["The learned potential PET-MAD, first guess at the structure, which DFT may not use (15 atoms): 12 s on 4 vCPUs (Intel Xeon).", "r²SCAN+rVV10 single point, 3 runs (15 atoms): from 14 s (18 k-points) to 23 s (100 k-points) on 4 vCPUs (Intel Xeon), summing to 55 s.", "r²SCAN+rVV10 relaxation (15 atoms, 18 k-points, 6 steps): 28 s on 4 vCPUs (Intel Xeon).", "r²SCAN+rVV10 single point with band energies, 2 runs (15 atoms, 18 k-points): 6 s (bands at 45 k-points) and 16 s (bands at 27 k-points) on 16 vCPUs.", "r²SCAN+rVV10 single point with band energies (15 atoms, 18 k-points, bands at 12 k-points): 22 s on 4 vCPUs (Intel Xeon).", "r²SCAN+rVV10+SOC single point with band energies, 2 runs (15 atoms, 18 k-points): 13 s (with a search for the band edges over many further k-points) and 18 s (bands at 11 k-points) on 16 vCPUs (Intel Xeon).", "Together these used 22 vCPU-minutes."]}}